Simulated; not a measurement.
{"formula": "HfO2", "space_group": "Pca2_1", "property": "point defect", "of": {"defect": "interstitial C"}, "method": {"name": "r²SCAN supercell at one k-point, searched from several starting structures in PBEsol, corrected for its size, and set against HSE06's band edges, with the energies of the states that are stable or nearly so from a larger supercell of 192 atoms", "program": "VASP 6.6.1, with our DFT code for the band edges and the permittivity, and pydefect 0.10.1 for the correction", "known_error": "This sort of defect wasn't checked systematically, but donors' levels deeper than 0.1 eV were 0.4 eV from measured ones on average, and anion vacancies' 0.6 eV; formation energies were 0.5 eV off for Schottky and Frenkel pairs, nearly all in halides, and a like calculation of neutral oxygen vacancies was 0.8 eV off; those tests had no larger supercell."}, "notes": ["Charges from +4 to −2 were calculated, in a supercell of 96 atoms whose images lie 10.5 Å apart. There, at one mean-value k-point, away from Γ, VASP relaxed 42 defect structures with PBEsol, and then, with r²SCAN, the best at each charge that the defect held. A relaxation stops, often at its first step in the second functional, once it is predicted to gain under 4 meV more in the first or 8 meV in the second, and that gain is counted. One that runs out of steps may have up to 50 meV left. The size correction (after Kumagai and Oba) uses a static permittivity of 19 to 24 by axis.", "The remaining notes are on the crystal's structure and ground state.", "The gap in r²SCAN is typically 20 to 30% too narrow, by our tests."], "caution": "Some of these results are doubtful; see the notes after them.", "values": {"host_band_gap_eV": 6.08, "stable_charges": [4, 2, 1, 0, -1, -2], "transition_levels": [{"charges": "+4/+2", "above_valence_band_eV": 2.44, "below_conduction_band_eV": 3.65}, {"charges": "+2/+1", "above_valence_band_eV": 3.06, "below_conduction_band_eV": 3.02}, {"charges": "+1/0", "above_valence_band_eV": 3.22, "below_conduction_band_eV": 2.87}, {"charges": "0/-1", "above_valence_band_eV": 3.62, "below_conduction_band_eV": 2.46}, {"charges": "-1/-2", "above_valence_band_eV": 3.72, "below_conduction_band_eV": 2.37}], "formation_energy_with_fermi_level_at_valence_band_top_eV": {"+4": -4.95, "+3": -2.29, "+2": -0.08, "+1": 2.98, "0": 6.2, "-1": 9.82, "-2": 13.54}, "formation_energy_with_fermi_level_in_mid_gap_eV": 6.01, "growth_for_these_energies": {"favours_the_defect": "most", "chemical_potentials_from_elements_at_0_K_eV": {"C": 0.0}, "in_equilibrium_with": ["elemental C"]}, "unpaired_electrons": {"+4": 0, "+2": 0, "+1": 1, "0": 0, "-1": 1, "-2": 0}, "capture_of_a_carrier": {"charge_before": 1, "captures": "hole", "zero_phonon_line_eV": 3.06, "relaxation_energy_eV": 1.57, "mean_phonon_energy_meV": 77, "huang_rhys_factor": 20.3, "classical_barrier_to_nonradiative_capture_eV": 0.35, "emission_peak_if_radiative_eV": 1.49, "emission_width_at_300_K_eV": 0.86}}, "structure": {"cell": {"a": 5.247, "b": 5.031, "c": 5.06}, "sites": [["Hf", "4a", 0.0325, 0.233, 0], ["O", "4a", 0.133, 0.43, 0.3602], ["O", "4a", 0.2321, 0.9611, 0.7499]], "relaxed_in": "r²SCAN", "starting_structure": "a calculated one from the Materials Project"}, "ground_state": {"method": "r²SCAN", "program": "our DFT code", "energy_above_hull_meV_per_atom": 20, "magnetic_order": "none"}, "notes_on_the_results": {"notes": ["Aligned by the mean electrostatic potential, HSE06's valence-band top lies 0.71 eV below r²SCAN's, and its conduction-band bottom 0.47 eV above r²SCAN's, whose gap is 4.90 eV with the supercell's settings. These values leave out spin–orbit coupling, which narrows the ground state's gap by 0.05 eV. Unless it is said below, a deep level stays put while those edges move, so its depth changes by that edge's shift.", "With r²SCAN, VASP also relaxed the states that are stable or nearly so in a larger supercell, of 192 atoms whose images lie 14.3 Å apart, and corrected them likewise. That changed their energies by +0.22 eV at +4, +0.11 eV at +3, +0.01 eV at +2, −0.04 eV at +1, −0.06 eV at 0, −0.07 eV at −1 and −0.06 eV at −2. The results include those changes, while the structures, the relaxation that follows a capture and any other state's energy are the first cell's. Counting from the valence-band top, the first cell alone gave (+4/+2) at 2.54 eV; (+2/+1) at 3.10 eV; (+1/0) at 3.24 eV; (0/−1) at 3.63 eV; (−1/−2) at 3.71 eV. A still larger cell might move (+4/+2) by up to as much again, either way.", "The level (+4/+2) takes more than one electron at once (negative U), and there the charge +3 lies 0.22 eV higher.", "At a charge of +2, it has 2 O at 1.30 to 1.36 Å, and one O atom has moved 0.7 Å off its site. At a charge of +1, with one unpaired electron and 65% of the atoms' spin on one C and one Hf, it has 2 O at 1.35 to 1.45 Å, and one O atom has moved 0.9 Å off its site. At a charge of +4, it has 3 O at 1.29 Å. At a charge of 0, it has 1 O at 1.32 Å, and one O atom has moved 0.7 Å away from it. At a charge of −1, with one unpaired electron and 45% of the atoms' spin on one C, it has 1 O at 1.40 Å, and one O atom has moved 0.8 Å away from it.", "At a charge of +1 the defect can capture a hole from the valence-band top, which frees 3.06 eV. The atoms then move, by 2.5 amu^½ Å in mass-weighted distance, and give 1.57 eV to phonons, so the emission peaks at 1.49 eV. Of that relaxation, 0.32 eV is the correction for the cell's size, mostly for the ions' polarisation beyond it. The motion and its forces are only those within the cell. By the forces that set off that motion, the phonons' mean energy is 77 meV, and so the Huang–Rhys factor is 20. That makes the band 0.82 eV wide at half its height in the cold, and 0.86 eV at 300 K. The two states' parabolas cross 0.35 eV up, which is the classical barrier to capture without light. Any error in HSE06's gap passes into these energies. Stiff modes rule the phonons' mean energy, so the Huang–Rhys factor is a lower bound. The hole is taken from its band's edge, though by this method it first traps itself in this crystal, by 0.57 eV, which would lower the zero-phonon line by as much. In our tests in GaN, this method's emission peaks were 0.15 to 0.9 eV too low.", "With the Fermi level less than 1.24 eV above the valence-band top its energy is below zero, so it would form until it had pushed the Fermi level back.", "The size correction reaches 1.7 eV in the first supercell, so the energy at a charge of +4 is less sure. The charges +1 and −1 are stable by 0.08 eV at most, which is within this method's error, so they may not all be stable. Its structure at a charge of −2 isn't described here, and may differ by bonds that are broken or made. Each charge's spin was chosen at a k-point that splits degenerate levels, and in PBEsol unless another came close there, so a higher one may be the true one. Only its likeliest places were calculated, so a lower one may have been missed. Only the nearest neighbours are listed, so longer bonds may be left out. HSE06 often makes so wide a gap too narrow, by a few tenths of an eV or, in the widest, by over 2 eV, so levels may lie further from one edge or both than is given, and one just inside the true gap may be missed. The edges' error also passes into the formation energies of charged states, and of those with a shallow or localised carrier.", "The functionals r²SCAN, HSE06 and DD-RSH-CAM agree that this defect can turn positive (a donor level) or negative (an acceptor level), but not on its charges: in r²SCAN it is stable at a charge of +4, +2, +1, 0, −1 and −2; in HSE06 and DD-RSH-CAM at +4, +2, +1, 0 and −2. A level counts here however deep it is, and needn't dope the crystal. Further charges may be stable in HSE06 and DD-RSH-CAM. Of the levels that can be compared, (+4/+2) differs most: r²SCAN, HSE06 and DD-RSH-CAM put it 40%, 43% and 47% of the way up their gaps, and differ by 7% of the gap. These results aren't independent: each hybrid starts from r²SCAN's structures and spins and tries no other charge, and r²SCAN takes HSE06's band edges.", "Across a series of dopants between the atoms in this crystal, r²SCAN and HSE06 mostly agree on the trend of the levels that both give as values. Among 16 dopants, 75 pairs of those levels have the same charges and lie at least 5% of the gap apart in some functional, and both put 74 of these pairs in the same order. That leaves out any level that one of them doesn't settle, on which they may agree less. On whether a dopant can turn positive, negative, both or neither anywhere in the gap, they agree for 17 of the 17 whose stable charges both give. DD-RSH-CAM has too few of those levels to be compared.", "The remaining notes are on the crystal's structure and ground state.", "The crystal lies 20 meV per atom above another structure of this formula, a measured one (COD 1528988) in space group P2_1/c."]}, "run_times": {"this_property": ["Our DFT code, r²SCAN single point (12 atoms, 96 k-points): 13 s on 4 vCPUs (AMD EPYC).", "Our DFT code, HSE06 single point with band energies (12 atoms, 36 k-points, bands at 10 k-points): 60 s on 16 vCPUs (AMD EPYC).", "Our DFT code, r²SCAN single point with band energies (12 atoms, 128 k-points, bands at 4 k-points): 17 s on 4 vCPUs (AMD EPYC).", "Our DFT code, r²SCAN DFPT Γ-point phonons, permittivity and Born charges with their ground state (12 atoms, 96 k-points, further k-points of its own for the field's response): 32 s on 16 vCPUs (AMD EPYC).", "pydefect, finite-size charge corrections, 47 runs: 1 to 3 s each on 4 vCPUs (AMD EPYC), summing to 1.7 min.", "Its runs, timed or not, include those on the perfect crystal, and any on an element, but not those behind its hull of competing phases."]}}